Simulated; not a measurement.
{"material": "amorphous Y₀.₈Ga₀.₂O₁.₅ on GaN", "family": "amorphous insulators on GaN and silicon carbide", "design": {"channel": "GaN", "host": "Y", "guest": "Ga", "share": 0.2, "nitrogen": 0}, "what": "one cell of amorphous Y₀.₈Ga₀.₂O₁.₅", "formula": "Ga8Y32O60", "method": "Quenched from the melt with the learned potential PET-MAD, which also gave the vibrations, and relaxed with its cell in r²SCAN (our DFT code). The gap with vibrations is from one snapshot, so its difference from the gap at rest is noisy. A gap is at Γ. It passes over one filled level for every 20 anions, and up to as many empty ones that are spread over fewer than ten atoms. The optical permittivity is from r²SCAN in VASP.", "check_against_measurements": {"summary": "Barriers for holes were compared with 18 photoemission values from three groups, mostly of simple oxides on GaN. A change of insulator within one group's values was 0.63 eV off, against 1.03 eV for predicting no change, but among the metal oxides alone it was hardly better than predicting no change. Barriers for electrons failed the same check (1.6 eV off, no better than no change), and oxynitrides, the interface's own dipole and the other properties are unchecked.", "properties": {"barrier for holes": {"bar": "missed, with an error in a change of 0.63 eV, where 0.5 was allowed and predicting no change gives 1.03", "least_change_taken_as_resolved": "0.65 eV"}}, "failed": {"barrier for electrons": "an error in a change of 1.63 eV, against a bar of 0.50 and 1.60 for predicting no change"}}, "known_limit": "Against 12 measured cases on GaN and SiC, ten of this method's conduction edges were within about 0.8 eV, as often high as low. MgO's was about 3 eV too low, and that of an oxide of Al and Ti 1.5 eV too high. So a change in the barrier for electrons between insulators was no better than predicting none.", "caveats": ["By our own rule, a cell is partly crystallised if its cations' strongest Bragg peak is over half a perfect crystal's. Glassy ones have 0.15 to 0.4 of it, and some lie between.", "The hybrid's gaps of these glasses can miss those of real films by about 2 eV either way. Silica's is 9.9 eV against a measured 8.9 (Afanas'ev and Stesmans, 2000), and MgO's barriers on GaN are 2.3 eV for holes and 0.1 for electrons, against a measured 1.2 and 2.8 (Supardan and colleagues, 2019)."], "quench_ps": 13.8, "partly_crystallised": false, "density_g_cm3": 4.999, "optical_permittivity_zz": 3.715, "gap_ev": {"r2scan": 3.741, "hse06": 4.755, "dielectric_dependent_pbe0": 5.665, "dielectric_dependent_pbe0_with_vibrations": 5.337}, "cations": {"Ga": {"anions_around": 4.0, "median_bond_angstrom": 1.855}, "Y": {"anions_around": 6.438, "median_bond_angstrom": 2.299}}, "largest_force_left_ev_angstrom": 0.04, "structure_from_learned_potential": {"lattice_angstrom": [[11.331, 0.0, 0.0], [0.0, 11.331, 0.0], [0.0, 0.0, 11.331]], "sites_fractional": [["O", 0.7213, 0.5792, 0.4306], ["Y", 0.0192, 0.9466, 0.3473], ["Y", 0.9318, 0.995, 0.6453], ["Y", 0.4341, 0.4602, 0.1705], ["O", 0.4393, 0.8008, 0.9999], ["O", 0.2743, 0.1262, 0.2257], ["O", 0.2963, 0.1846, 0.4772], ["Y", 0.1983, 0.9611, 0.1139], ["Ga", 0.1109, 0.4445, 0.7648], ["Y", 0.5142, 0.8684, 0.1859], ["O", 0.5267, 0.0459, 0.2947], ["O", 0.4448, 0.6109, 0.8338], ["Y", 0.1434, 0.5328, 0.4826], ["Y", 0.4327, 0.1433, 0.6405], ["O", 0.1768, 0.874, 0.9394], ["O", 0.7893, 0.0734, 0.3257], ["O", 0.7474, 0.8976, 0.5794], ["O", 0.3341, 0.8793, 0.2284], ["Y", 0.385, 0.465, 0.7268], ["O", 0.8323, 0.5435, 0.201], ["Y", 0.932, 0.2, 0.1516], ["Ga", 0.9154, 0.9671, 0.9416], ["O", 0.5531, 0.4112, 0.324], ["O", 0.8281, 0.0666, 0.0359], ["O", 0.2158, 0.4866, 0.8793], ["Y", 0.6199, 0.4316, 0.5066], ["O", 0.277, 0.1989, 0.7307], ["Y", 0.6914, 0.2502, 0.7071], ["O", 0.2153, 0.4421, 0.6374], ["Y", 0.9178, 0.6888, 0.8702], ["O", 0.4572, 0.9453, 0.5314], ["O", 0.7849, 0.2785, 0.8759], ["Y", 0.9696, 0.6923, 0.1692], ["O", 0.0315, 0.3031, 0.741], ["O", 0.6044, 0.9972, 0.0638], ["O", 0.8822, 0.8113, 0.2962], ["O", 0.4553, 0.6441, 0.2815], ["Y", 0.169, 0.835, 0.5779], ["O", 0.7633, 0.5949, 0.9065], ["O", 0.511, 0.2519, 0.117], ["O", 0.5918, 0.8198, 0.7938], ["Y", 0.2124, 0.0373, 0.8256], ["Y", 0.492, 0.9668, 0.9044], ["O", 0.5795, 0.1267, 0.8184], ["Y", 0.4404, 0.7886, 0.6638], ["O", 0.2681, 0.7409, 0.7197], ["Ga", 0.4013, 0.5822, 0.4253], ["O", 0.0815, 0.3526, 0.4533], ["O", 0.8059, 0.685, 0.6757], ["Ga", 0.9457, 0.2418, 0.8632], ["O", 0.7539, 0.2838, 0.1361], ["O", 0.0799, 0.5835, 0.2911], ["Y", 0.6625, 0.1735, 0.9996], ["O", 0.7926, 0.3113, 0.3935], ["O", 0.9844, 0.8433, 0.5298], ["O", 0.8618, 0.8858, 0.8038], ["O", 0.1237, 0.0071, 0.6585], ["O", 0.1915, 0.923, 0.4171], ["O", 0.3781, 0.9637, 0.7511], ["Y", 0.9219, 0.4478, 0.3463], ["O", 0.4756, 0.57, 0.5676], ["O", 0.6497, 0.827, 0.3368], ["O", 0.0347, 0.0449, 0.1806], ["O", 0.9068, 0.8304, 0.0298], ["O", 0.9983, 0.1074, 0.4704], ["Y", 0.6252, 0.231, 0.2896], ["Y", 0.8206, 0.7421, 0.4708], ["Y", 0.8066, 0.4533, 0.0303], ["Y", 0.7746, 0.9171, 0.1673], ["O", 0.9888, 0.576, 0.0115], ["Ga", 0.7327, 0.8225, 0.721], ["Y", 0.5899, 0.6681, 0.9525], ["O", 0.1098, 0.8151, 0.2027], ["Ga", 0.8488, 0.172, 0.4527], ["O", 0.514, 0.336, 0.6712], ["Y", 0.2852, 0.7002, 0.9198], ["O", 0.7631, 0.4191, 0.6401], ["O", 0.2726, 0.6857, 0.4651], ["Ga", 0.3615, 0.1912, 0.1022], ["Y", 0.347, 0.022, 0.3757], ["O", 0.9502, 0.5722, 0.5028], ["Y", 0.1337, 0.4498, 0.0619], ["O", 0.5955, 0.5213, 0.0831], ["O", 0.6687, 0.7599, 0.1124], ["O", 0.2748, 0.594, 0.0966], ["O", 0.0424, 0.3413, 0.2221], ["O", 0.9951, 0.556, 0.7468], ["O", 0.3019, 0.4674, 0.3572], ["Y", 0.2104, 0.2944, 0.3165], ["O", 0.2843, 0.3378, 0.1247], ["O", 0.9854, 0.3187, 0.9992], ["O", 0.9978, 0.0824, 0.8568], ["Y", 0.6567, 0.6214, 0.254], ["Y", 0.1399, 0.2178, 0.5901], ["Ga", 0.8697, 0.5355, 0.642], ["O", 0.5973, 0.1859, 0.5009], ["Y", 0.2493, 0.7024, 0.2606], ["O", 0.3319, 0.0769, 0.9901], ["O", 0.8179, 0.1445, 0.6121], ["Y", 0.6305, 0.989, 0.4495]]}, "structure_after_r2scan": {"lattice_angstrom": [[11.506, -0.09, -0.091], [-0.09, 11.056, -0.163], [-0.091, -0.163, 11.395]], "sites_fractional": [["O", 0.7424, 0.5732, 0.4237], ["Y", 0.033, 0.9489, 0.3566], ["Y", 0.9327, 0.9955, 0.6487], ["Y", 0.4276, 0.4696, 0.1687], ["O", 0.4338, 0.7911, 0.985], ["O", 0.2858, 0.1329, 0.2262], ["O", 0.2927, 0.1853, 0.4821], ["Y", 0.1951, 0.9706, 0.1161], ["Ga", 0.104, 0.4407, 0.7725], ["Y", 0.5127, 0.8732, 0.1705], ["O", 0.5349, 0.0539, 0.2862], ["O", 0.4346, 0.5889, 0.8236], ["Y", 0.1551, 0.5432, 0.4984], ["Y", 0.4236, 0.1339, 0.6445], ["O", 0.1754, 0.8765, 0.9396], ["O", 0.793, 0.0651, 0.3197], ["O", 0.7507, 0.8826, 0.5713], ["O", 0.3362, 0.8867, 0.2189], ["Y", 0.3643, 0.4082, 0.7611], ["O", 0.8362, 0.55, 0.199], ["Y", 0.9193, 0.2074, 0.1732], ["Ga", 0.8996, 0.9685, 0.946], ["O", 0.5554, 0.4268, 0.3172], ["O", 0.8209, 0.0669, 0.0471], ["O", 0.2104, 0.4729, 0.8895], ["Y", 0.6221, 0.4304, 0.5029], ["O", 0.284, 0.2179, 0.7483], ["Y", 0.6863, 0.2402, 0.6934], ["O", 0.2109, 0.4348, 0.649], ["Y", 0.9096, 0.6913, 0.8746], ["O", 0.4725, 0.9848, 0.5235], ["O", 0.7816, 0.2613, 0.8625], ["Y", 0.9761, 0.6969, 0.1716], ["O", 0.0298, 0.291, 0.7478], ["O", 0.5893, 0.9953, 0.04], ["O", 0.8888, 0.8149, 0.3039], ["O", 0.4546, 0.6526, 0.2785], ["Y", 0.1961, 0.8616, 0.5973], ["O", 0.7593, 0.5904, 0.9082], ["O", 0.5103, 0.2585, 0.1064], ["O", 0.5811, 0.803, 0.7784], ["Y", 0.202, 0.0523, 0.8357], ["Y", 0.4773, 0.9559, 0.8844], ["O", 0.5688, 0.1155, 0.8027], ["Y", 0.4276, 0.7104, 0.6741], ["O", 0.2489, 0.7178, 0.7235], ["Ga", 0.4114, 0.5826, 0.418], ["O", 0.0875, 0.3606, 0.4539], ["O", 0.8103, 0.6798, 0.6807], ["Ga", 0.94, 0.2373, 0.8687], ["O", 0.7461, 0.2887, 0.1229], ["O", 0.0799, 0.6057, 0.3153], ["Y", 0.6566, 0.1692, 0.9894], ["O", 0.8296, 0.2971, 0.3507], ["O", 0.0044, 0.847, 0.5417], ["O", 0.8448, 0.8894, 0.8056], ["O", 0.1199, 0.0308, 0.6644], ["O", 0.2083, 0.9169, 0.4195], ["O", 0.345, 0.9615, 0.7363], ["Y", 0.9308, 0.4628, 0.3517], ["O", 0.4926, 0.568, 0.5544], ["O", 0.6479, 0.8342, 0.3201], ["O", 0.0454, 0.0669, 0.2024], ["O", 0.9073, 0.8315, 0.0341], ["O", 0.9969, 0.1115, 0.4803], ["Y", 0.6281, 0.24, 0.276], ["Y", 0.8467, 0.7353, 0.4792], ["Y", 0.8124, 0.4531, 0.0307], ["Y", 0.7751, 0.9124, 0.178], ["O", 0.9902, 0.5801, 0.0124], ["Ga", 0.7229, 0.816, 0.7129], ["Y", 0.5859, 0.6598, 0.9481], ["O", 0.1116, 0.8274, 0.2075], ["Ga", 0.8498, 0.1702, 0.4465], ["O", 0.5108, 0.3251, 0.6697], ["Y", 0.2712, 0.6965, 0.9248], ["O", 0.7689, 0.4067, 0.6298], ["O", 0.2982, 0.6916, 0.4827], ["Ga", 0.3643, 0.1949, 0.0999], ["Y", 0.3592, 0.0287, 0.3717], ["O", 0.963, 0.5705, 0.5219], ["Y", 0.1287, 0.4488, 0.0662], ["O", 0.5838, 0.5237, 0.0805], ["O", 0.6647, 0.7593, 0.1039], ["O", 0.2617, 0.6036, 0.1056], ["O", 0.0464, 0.3563, 0.2212], ["O", 0.9869, 0.5463, 0.7636], ["O", 0.3009, 0.4713, 0.358], ["Y", 0.206, 0.2969, 0.3143], ["O", 0.2819, 0.3403, 0.1204], ["O", 0.9734, 0.3188, 0.006], ["O", 0.9935, 0.0762, 0.867], ["Y", 0.6583, 0.624, 0.2531], ["Y", 0.1401, 0.2263, 0.5895], ["Ga", 0.8727, 0.5275, 0.6483], ["O", 0.6266, 0.223, 0.4743], ["Y", 0.2501, 0.7184, 0.2764], ["O", 0.3293, 0.0778, 0.9872], ["O", 0.7985, 0.1213, 0.5923], ["Y", 0.6419, 0.9939, 0.444]]}, "run_times": ["r²SCAN and HSE06 on the channel's crystal in our DFT code (4 atoms): 11 s on 16 vCPUs (Intel Xeon).", "melt, quench and vibrations of the glass with PET-MAD, 6 runs (100 atoms): 1,269 to 1,953 s each on 4 vCPUs (AMD EPYC).", "r²SCAN relaxation of the glass in our DFT code, 6 runs (100 atoms): 99 to 642 s each on 16 vCPUs (AMD EPYC, Intel Xeon).", "levels of the glass in our DFT code, once with HSE06 and twice with dielectric-dependent PBE0, 6 runs (100 atoms): 203 to 307 s each on 16 vCPUs (AMD EPYC).", "melt and quench of the insulator on the channel with PET-MAD, 10 runs (287 atoms): 715 to 1,841 s each on 16 vCPUs (AMD EPYC, Intel Xeon).", "r²SCAN relaxation of the stack in our DFT code, 10 runs (377 atoms): 333 to 1,041 s each on 16 vCPUs (AMD EPYC, Intel Xeon)."]}